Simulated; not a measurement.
{"formula": "KCu4S3", "space_group": "P4/mmm", "property": "Bader charges", "method": {"name": "r²SCAN, with Bader's analysis of the density", "program": "our DFT code", "known_error": "In our tests on over 100 crystals, our DFT code's and VASP's mean charges of an element differed by 0.01 e in the median, and by about 0.3 e at most, in perchlorates, where our DFT code's match a calculation with all the electrons."}, "notes": ["Sites are numbered by element in the order of the structure's list, and are given only where an element's atoms differ by 0.05 e or more.", "A Bader charge is not an oxidation state: in a salt it's usually smaller, and in an alloy it also counts how the atoms share the space.", "Our own script averages the atoms' charges, and gives any maximum of the density on a bond between two like atoms of a non-metal or metalloid to those atoms.", "Electrons between the atoms, as in an electride, count as an atom's unless the density has a maximum there."], "values": {"mean_charges_e": {"K": 0.83, "Cu": 0.51, "S": -0.96}, "charges_of_unlike_sites_e": {"S1": -0.92, "S2": -0.97}, "mean_basin_volumes_Å3": {"K": 20.1, "Cu": 12.4, "S": 22.9}}, "structure": {"cell": {"a": 3.849, "c": 9.335}, "sites": [["K", "1a", 0, 0, 0], ["Cu", "4i", 0, 0.5, 0.3402], ["S", "1b", 0, 0, 0.5], ["S", "2h", 0.5, 0.5, 0.2062]], "relaxed_in": "r²SCAN", "starting_structure": "a calculated one from the Materials Project"}, "ground_state": {"method": "r²SCAN", "program": "our DFT code", "energy_above_hull_meV_per_atom": 3, "magnetic_order": "none"}, "run_times": {"this_property": ["Our DFT code, r²SCAN single point with Bader charges (8 atoms, 648 k-points): 14 s on 4 vCPUs (AMD EPYC)."]}}